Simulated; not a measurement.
{"formula": "YAuGe", "space_group": "P6_3mc", "property": "sound speeds, the Debye temperature, and rough estimates of the thermal conductivity", "method": {"name": "Christoffel's equation for sound, starting from the crystal as relaxed in RPBE", "program": "dft", "run_in": "RPBE", "by_quantity": ["Debye temperature, longitudinal speed of sound, transverse speed of sound: RPBE, from the elastic constants"], "in_general": "The elastic constants, from strained cells in the ground state's own method, give the speeds and the Debye temperature. Cahill's model gives the conductivity of a glass, and Slack's formula a rough one for the crystal, with no scattering calculated and the anharmonicity guessed from Poisson's ratio. In our test on 51 measured crystals, with r²SCAN's elastic constants, Slack's was typically off by a factor of 2.6, either way. The ground state's own program gives the stresses. Our own scripts fit the elastic constants to them, and apply the published formulas."}, "structure": {"cell": {"a": 4.504, "c": 7.447}, "sites": [["Y", "2a", 0, 0, 0], ["Au", "2b", "1/3", "2/3", 0.214], ["Ge", "2b", "1/3", "2/3", 0.7926]], "relaxed_in": "RPBE", "starting_structure": "a measured one from the Crystallography Open Database"}, "values": {"longitudinal_sound_speed_of_a_polycrystal_in_km/s": 3.94, "shear_sound_speed_of_a_polycrystal_in_km/s": 2.16, "Debye_mean_of_the_sound_speeds_in_km/s": 2.4, "highest_sound_speed_in_any_direction_in_km/s": 4.13, "lowest_sound_speed_in_any_direction_in_km/s": 2.02, "acoustic_impedance_of_a_polycrystal_in_MRayl": 35.8, "Debye_temperature_from_the_elastic_constants_in_K": 256, "least_lattice_thermal_conductivity_at_300_K_by_Cahill's_model_in_W/(m_K)": 0.56, "lattice_thermal_conductivity_at_300_K_by_Slack's_formula_in_W/(m_K)": null}, "notes_on_the_results": {"notes": ["Sound, from the elastic constants by the DFT code's RPBE: in a polycrystal 3.94 km/s lengthwise and 2.16 in shear, from a bulk modulus of 84.6 GPa, a shear modulus of 42.4 GPa and a density of 9.10 g/cm³. Its acoustic impedance is 35.8 MRayl.", "The three waves' speeds in km/s are 4.13, 2.33 and 2.06 along a; 3.41, 2.33 and 2.33 along c. Over all directions they range from 2.02 to 4.13.", "Debye temperature: 256 K, from a mean speed of 2.40 km/s, which is over the single crystal's directions and weights the slowest waves most.", "Cahill's model gives 0.56 W/(m K) at 300 K for the conductivity that its lattice would have as a glass, which is roughly the least that it could have.", "In RPBE it is a metal, whose electrons carry and scatter heat, so Slack's estimate is left out."]}, "run_times": {"this_calculation": ["RPBE relaxation in a fixed cell for the elastic constants, 4 runs (6 atoms, 2,025 k-points): from 13 s (3 steps) to 68 s (7 steps) on 16 vCPUs, summing to 2.8 min."]}}